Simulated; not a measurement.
{"film": "amorphous In–Ga–Zn oxide (In:Ga:Zn = 2:2:1)", "defect": "one added H", "method": "Plane-wave PAW DFT in VASP 6.6.1, with the potentials In_d, Ga_d_GW, Zn, O and H, at 450 eV, in a periodic amorphous cell of about 72 metal atoms, made self-consistent at the one k-point (¼, ¼, ¼). Each run begins with a rough one in PBEsol, which in a charged cell gives a BRMIX warning, as it starts from neutral atoms. Every run is a single point at a structure that r²SCAN relaxed in our DFT code, in a cell that a learned potential had quenched. A defect's structure is a minimum from a search about one site. It needn't be the lowest there, nor its charge the stable one. The cell has one defect for about 100 O, and a uniform background cancels any charge. Its O are matched to the perfect film's by the least movement, which also names any vacant site, and a distance from the defect is from the nearest of that site and its H. The O K edge is the absorption of X-rays by one O's 1s electron, in the dipole approximation, as the mean of three polarisations. The cell is made self-consistent, without spin, with a whole 1s electron or half of one taken from that O and from the cell, in the meta-GGA r²SCAN or LAK. With that density held, the empty levels are found at four special k-points. A line's energy is its level, plus the cost in total energy of the whole hole in the same functional, plus one constant for each method, which puts crystalline ZnO's highest peak at 537.6 eV, the median of seven published spectra, which span 1.1 eV. Lines are Gaussians, 1 eV wide at half height, and there are no vibrations or excitations of a second electron. Everything is for 528 to 548 eV. The edge is where the cross-section first reaches 0.25 Mb, the mean energy is weighted by it, and a peak is a maximum that stands out by 3% of the highest. An initial-state shift is the depth of r²SCAN's 1s level with no hole, less the mean in the perfect cell. For that, the levels of the half of the atoms that lie furthest from the defect are aligned with the perfect cell's. The O is the hydroxyl's, or at a vacancy the one within 4 Å whose level the vacancy changes most, up or down. It's compared with the O at the same site of the perfect film. A film's spectrum would be the mean over all its O. The initial-state shifts aren't corrected for the charged defect's periodic images or background. In, Ga and Zn count as bonded to O within 2.65, 2.35 and 2.5 Å, and to H within 2.45, 2.2 and 2.25, and H to O within 1.3.", "film's_making": "The film is modelled by 8 cubic, periodic and stoichiometric cells of 168 atoms, with no surface and no hydrogen of their own. A learned potential cooled each from a melt, at 10 K/ps from 1,900 to 700 K, at no pressure. r²SCAN relaxed the cells to zero pressure, though a cube keeps a shear stress of about 1 GPa, and aged them: it put a vacancy (neutral, and +2) or a proton at each O, or a hydride beside each metal atom, relaxed, undid that and relaxed again, and kept any form that was over 0.04 eV lower with no O–O or metal–metal bond. A wider search can still find lower ones. A sputtered or ALD film isn't made so, and its structure may differ.", "known_errors": "At three sites in r²SCAN with a whole hole, a 3×3×3 mesh in place of the four k-points changed the cross-section by 1% on average, and moved the edge and peaks by at most 0.1 eV, though a faint peak can come or go. No larger cell was tried, and no second code has repeated a spectrum.", "lab_check": "Six measured peaks of crystalline β-Ga₂O₃, In₂O₃ and Mg(OH)₂ were compared with our nearest ones. On the scale that we had fixed beforehand, from the highest peaks of ZnO and MgO, r²SCAN's with a whole hole were 1.0 eV off on average, or 30% of the peaks' spacing, which misses our bar of 15%. That matched different peaks of MgO, so after seeing the spectra we set the scale here on ZnO alone. On it the miss is 0.5 eV (15%) with a whole hole in either functional, which is no fresh test. Half a hole does as well on the oxides, but gives no separate first peak in the hydroxide. The heights weren't checked, and we found no measured spectrum of a film like these or of a defect.", "series": "O K edges: added H atoms in amorphous In–Ga–Zn oxide (In:Ga:Zn = 2:2:1)", "cell": {"name": "cell 2, site 127", "atoms_with_no_defect": "In28 Ga28 Zn14 O98", "side_Å": 12.9, "film's_density_g/cm³": 5.88}, "charge": "+1", "hydrogen_is": "a hydroxyl", "atoms_within_4_Å_of_the_defect_or_described_below,_by_their_numbers_in_this_cell,_xyz_in_Å": "H 168: 0.00 0.00 0.00; O 127: 0.19 0.73 -0.60; Ga 35: 0.10 -0.05 -2.32; O 86: 1.09 -2.09 -0.33; Zn 61: 1.87 1.80 0.21; O 163: -2.41 -0.71 -0.80; O 149: -0.78 -1.78 1.81; O 79: -1.72 1.39 1.68; Ga 42: -2.76 0.62 0.36; O 150: 0.96 1.80 2.20; O 136: 3.00 0.26 -0.26; In 11: -0.63 0.10 2.99; Ga 48: 2.79 -1.48 0.14; Ga 32: 0.67 -2.85 1.36; O 74: -0.49 -1.74 -2.82; O 148: 1.85 -0.01 -2.93; O 117: -1.05 1.14 -3.14; Ga 45: 0.46 -2.96 -1.83; O 88: 2.30 -1.99 1.85; In 24: -0.42 3.29 1.63; O 144: -3.10 1.96 -0.90; In 3: -2.67 -2.81 -0.52; O 100: 1.87 3.20 -1.26; O 153: -0.98 3.83 -0.34", "about_this_form": ["The film doesn't go back once this defect is undone, so its changes include a lasting rearrangement."], "O": "atom 127", "is": "a hydroxyl's O", "neighbours_(and_how_many_O_each_metal_has)": "Ga at 1.89 Å (4 O), Zn at 2.15 Å (5 O); H at 0.967 Å", "from_the_defect_Å": 0.97, "in_the_perfect_film": "Ga at 1.87 Å (4 O), Ga at 1.88 Å (4 O), Zn at 2.10 Å (5 O)", "moved_from_there_Å": 0.25, "initial-state_shift_in_r²SCAN_eV": 0.88, "of_which_the_change_from_the_perfect_film_eV": 0.71, "absorption_in_the_perfect_film": {"cross-section_in_Mb_at_every_0.5_eV_from_528_eV": {"r²SCAN, whole hole": "0.00 0.00 0.00 0.00 0.00 0.00 0.01 0.05 0.16 0.34 0.52 0.77 1.06 1.22 1.10 0.93 0.80 0.67 0.63 0.67 0.86 0.94 0.78 0.68 0.64 0.60 0.60 0.52 0.41 0.38 0.38 0.36 0.32 0.28 0.30 0.33 0.33 0.33 0.34 0.32 0.33", "r²SCAN, half a hole": "0.00 0.00 0.00 0.00 0.00 0.01 0.04 0.11 0.20 0.28 0.41 0.57 0.84 1.11 1.17 1.08 0.92 0.79 0.72 0.83 1.05 1.09 1.01 0.92 0.82 0.82 0.83 0.70 0.59 0.54 0.51 0.44 0.36 0.35 0.38 0.40 0.40 0.40 0.38 0.38 0.39", "LAK, whole hole": "0.00 0.00 0.00 0.00 0.00 0.00 0.01 0.05 0.18 0.35 0.52 0.79 1.07 1.17 1.05 0.91 0.77 0.64 0.60 0.64 0.83 0.93 0.77 0.65 0.61 0.58 0.57 0.50 0.40 0.37 0.37 0.35 0.32 0.28 0.30 0.32 0.32 0.33 0.34 0.33 0.33"}, "peaks_in_eV_(and_Mb)": {"r²SCAN, whole hole": "534.5 (1.22), 538.4 (0.95)", "r²SCAN, half a hole": "534.9 (1.17), 538.3 (1.11), 540.8 (0.84)", "LAK, whole hole": "534.4 (1.17), 538.4 (0.93)"}, "edge_eV": {"r²SCAN, whole hole": 532.26, "r²SCAN, half a hole": 532.32, "LAK, whole hole": 532.21}, "mean_energy_eV": {"r²SCAN, whole hole": 538.57, "r²SCAN, half a hole": 538.97, "LAK, whole hole": 538.55}}, "absorption_with_the_defect": {"cross-section_in_Mb_at_every_0.5_eV_from_528_eV": {"r²SCAN, whole hole": "0.00 0.00 0.00 0.00 0.00 0.00 0.00 0.00 0.01 0.05 0.14 0.32 0.57 0.88 1.22 1.39 1.46 1.20 0.84 0.64 0.58 0.64 0.76 0.83 0.79 0.73 0.71 0.64 0.56 0.51 0.43 0.39 0.40 0.40 0.39 0.36 0.36 0.38 0.39 0.42 0.48", "r²SCAN, half a hole": "0.00 0.00 0.00 0.00 0.00 0.00 0.00 0.00 0.01 0.04 0.11 0.20 0.30 0.46 0.63 0.86 1.13 1.33 1.20 0.87 0.73 0.80 0.95 0.99 0.98 1.02 1.00 0.85 0.76 0.71 0.59 0.54 0.52 0.51 0.47 0.43 0.42 0.41 0.44 0.50 0.52", "LAK, whole hole": "0.00 0.00 0.00 0.00 0.00 0.00 0.00 0.00 0.01 0.06 0.16 0.34 0.60 0.92 1.27 1.40 1.40 1.14 0.80 0.63 0.57 0.59 0.69 0.78 0.78 0.73 0.68 0.63 0.56 0.51 0.44 0.39 0.39 0.39 0.38 0.36 0.36 0.37 0.38 0.41 0.45"}, "peaks_in_eV_(and_Mb)": {"r²SCAN, whole hole": "535.9 (1.47), 539.5 (0.83)", "r²SCAN, half a hole": "536.6 (1.33), 540.7 (1.03)", "LAK, whole hole": "535.8 (1.42), 539.7 (0.79)"}, "edge_eV": {"r²SCAN, whole hole": 533.34, "r²SCAN, half a hole": 533.8, "LAK, whole hole": 533.3}, "mean_energy_eV": {"r²SCAN, whole hole": 539.26, "r²SCAN, half a hole": 540.02, "LAK, whole hole": 539.21}}, "change_from_the_perfect_film_eV": {"edge": {"r²SCAN, whole hole": 1.08, "r²SCAN, half a hole": 1.47, "LAK, whole hole": 1.08}, "mean energy": {"r²SCAN, whole hole": 0.69, "r²SCAN, half a hole": 1.04, "LAK, whole hole": 0.66}}, "run_times": ["r²SCAN ground state, with core levels and field gradients, in VASP, 2 runs (168 to 169 atoms): 610 to 746 s each on 16 vCPUs (AMD EPYC, Intel Xeon).", "r²SCAN single point with a core hole, and its absorption at that density, in VASP, 2 runs (168 to 169 atoms): 2,334 to 3,024 s each on 16 vCPUs (AMD EPYC).", "r²SCAN single point with half a core hole, and its absorption at that density, in VASP, 2 runs (168 to 169 atoms): 1,963 to 2,858 s each on 16 vCPUs (Intel Xeon).", "LAK single point with a core hole, and its absorption at that density, in VASP, 2 runs (168 to 169 atoms): 1,556 to 2,377 s each on 16 vCPUs (AMD EPYC).", "LAK ground state, with core levels and field gradients, in VASP, 2 runs (168 to 169 atoms): 528 to 654 s each on 16 vCPUs (Intel Xeon)."]}